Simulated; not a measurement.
{"series": "the O 1s line of O that is bonded to one Al and one Ta at an interface, from that of the amorphous Al₂O₃ there, by the stack", "what_changes": "the stack, and the atom's own place and strain", "about": "These values are gathered from the members' own records, and the series may have further members that aren't given here. A pair of members is compared in the methods that have both. The methods disagree on it if two put it in opposite orders, each by more than any stated margin, and it's otherwise too close to tell if one is within that margin. Signs are counted likewise. A percentage is null where the mean size is within the margin. Agreement between methods doesn't show that they're right.", "quantities": [{"quantity": "its shift, in eV", "methods_and_checks": ["XPS binding energies by ΔSCF in VASP 6.6.1, with plane waves to 420 eV and PAW potentials, in the meta-GGA r²SCAN, the meta-GGA LAK and the GGA PBEsol, each self-consistent. A binding energy is the total energy with one core electron taken from one atom, less the ground state's, with the atoms held. The valence electrons relax about the hole. The hole is spherical and has no spin, and the other core electrons are frozen, so there are no multiplets, spin–orbit splittings, satellites or widths. The structures were relaxed beforehand in our DFT code's r²SCAN. The runs have the one k-point (¼, ¼, 0), 0.2 eV of Gaussian smearing and no spin. The electron goes to the Fermi level, so the cell stays neutral. The hole's periodic images are removed by this study's own model of a Gaussian charge between grounded plates, with the oxide's calculated optical permittivity. The metal's electrons screen the hole, partly on its own atom, whose gain is counted in the bands within about 1 eV of the Fermi level. Holes are made only in the metal and within about 5.5 Å of it, since in so small a cell a further one and its images can pull the oxide's conduction band down to the Fermi level. Each binding energy is calculated as a difference from the same line in a gas, and put on an absolute scale by the measured O 1s at 539.9 eV in H₂O (as given in Huang, J. Chem. Theory Comput., 20, 7990, 2024). A shift uses no measured value. Against measurements, this study's HSE06 values (r²SCAN's at metals) were off on average by 0.32 eV (28.4%) in 55 shifts of atoms at interfaces or defects (with the right sign in 50 of the 51 of 0.3 eV or more), 0.33 eV (12.1%) in 16 shifts between layers (with the right sign in 16 of the 16 of 0.3 eV or more) and 0.42 eV (42% of a typical shift of 1 eV) in 38 lines counted from another element's or from a metal's Fermi level. Our marks are 25% with nine right signs in ten for each of the first two groups, and 0.5 eV for the third. By those, the first misses. Without GeO₂'s values, whose miss led us to change Ge's PAW file, the first group was 0.29 eV (26.6%) off, and the first misses. 49 more measured values have no calculated one. A measured peak's assignment to a bonding is itself often inferred, and some were measured on another shell, as Ga's and Ge's 3d. Of the shifts in the first two groups, O's 12 were 0.50 eV (32.1%) off. As a test of the frozen core, HSE06's shifts between gas molecules were set against all-electron ΔSCF in PySCF: O 1s was, on average over 15 shifts, 0.02 eV (1%) off. Each value is one atom's, in one small model, and atoms of one bonding differ by a few tenths of an eV in a glass. The core is frozen but for the hole."], "members": [{"member": "O212 in a stack of amorphous Al₂O₃ between TaN(001) electrodes with 4.8 more O per nm², 1.9 Å into the amorphous Al₂O₃ from the electrode's outer plane at interface 2", "note": "In r²SCAN this glass's bands lie about 0.4 eV higher in its middle than near its faces, which a charged defect feels. At a gate the oxide's mean line has the screening of up to three holes, which the metal screens unevenly, so it's uncertain by a few tenths of an eV.", "r²SCAN": -1.56, "LAK": -1.54, "PBEsol": -1.52}, {"member": "O245 in a stack of amorphous Al₂O₃ between TaN(001) electrodes, 2.0 Å into the amorphous Al₂O₃ from the electrode's outer plane at interface 2", "note": "At a gate the oxide's mean line has the screening of up to three holes, which the metal screens unevenly, so it's uncertain by a few tenths of an eV.", "r²SCAN": -1.84, "LAK": -1.85, "PBEsol": -1.69}], "agreement": {"margin": 0.1, "all methods": {"on_each_member's_sign": {"agree": 2, "disagree": 0}, "on_each_pair's_order": {"agree": 1, "disagree": 0}}, "LAK against r²SCAN": {"on_each_member's_sign": {"agree": 2, "disagree": 0}, "on_each_pair's_order": {"agree": 1, "disagree": 0}, "mean_difference": 0.005, "mean_absolute_difference_as_percent_of_the_mean_size": 0.9, "mean_absolute_difference_in_changes_between_members_as_percent_of_their_mean_size": 10.7}, "PBEsol against r²SCAN": {"on_each_member's_sign": {"agree": 2, "disagree": 0}, "on_each_pair's_order": {"agree": 1, "disagree": 0}, "mean_difference": 0.095, "mean_absolute_difference_as_percent_of_the_mean_size": 5.6, "mean_absolute_difference_in_changes_between_members_as_percent_of_their_mean_size": 39.3}}}]}